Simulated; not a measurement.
{"material": "amorphous SiO₂/largely crystalline HfO₂ with an oxide layer of 50% Lu and 50% Nb", "family": "dipole layers between amorphous silica and largely crystalline hafnia", "design": {"dopant": "Nb", "codopant": "Lu", "share": 50}, "added_cations_1e14_per_cm2": {"Lu": 3.63, "Nb": 3.63}, "method": "Learned potentials made this structure. NEP89 quenched the two films, and PET-MAD relaxed them, and then, with every mass set to 25 u, melted the middle of the stack at 5000 K, held it at 3200 K for 4.5 ps, cooled it to 1400 K in 9 ps and then to 100 K, and relaxed it. r²SCAN at 500 eV (PAW, Γ point, dipole correction) then relaxed it for up to 12 steps, towards 0.12 eV/Å. Atoms tagged 0 stayed where the potentials put them, and those tagged 2 moved as one body. The undoped stacks' and crystalline oxides' values were calculated beforehand in the DFT code, with the same PAW files. A threshold shift is the vacuum step of a blank, which is the same stack with a layer of HfO₂, less this stack's.", "check_against_measurements": "This method missed its check: for six elements, differences between mean shifts were 0.32 V off, where 0.25 was allowed and predicting no change gives 0.44. That supports a large change's direction, and not its size. The other quantities are unchecked. No measured shift was compared for Lu. No measured shift was compared for Nb.", "limits": "There is no silicon channel, gate metal or fixed charge, and the layer was put at the interface by hand. The potentials have no explicit long-range electrostatics. PET-MAD's energies favour large dipoles more than r²SCAN's do, so it probably exaggerates differences between layers. The slab's free faces can set its gap. The melt's height is fixed by an assumed volume for each oxide, which the added thickness mostly repeats.", "note": "This is one small glass. Its step scatters from glass to glass by 0.6 to 1.2 V, depending on the layer, so only the mean of many is a prediction. A state's shares are as the DFT code divides it among the atoms, and another division would give other shares.", "zero_of_the_shifts": "The blank only adds HfO₂ to HfO₂, which should shift nothing, yet its vacuum step lies 0.26 ± 0.05 V from that of the stack with no layer, for an unknown cause. So the zero of these shifts is unsure by about that much, and those from the blank were mostly more negative than the measured ones.", "threshold_shift_of_all_cells_V": {"mean": 0.104, "standard_error": 0.074, "cells": 128, "mean_from_the_stack_with_no_layer": 0.369}, "r2SCAN": {"vacuum_step_hafnia_less_silica_eV": -1.307, "slab_gap_eV": 3.831, "highest_filled_state_shares": {"O": 0.94, "Si": 0.0, "Hf": 0.04, "Lu": 0.02, "Nb": 0.0}, "lowest_empty_state_shares": {"O": 0.32, "Si": 0.0, "Hf": 0.03, "Lu": 0.01, "Nb": 0.64}, "threshold_shift_V": -0.383, "largest_force_left_eV_per_angstrom": 0.246, "dopants": {"Lu": {"effective_coordination_number": 4.89, "oxygen_bond_angstrom": 2.18, "share_of_its_oxygens_on_Si": 0.32, "share_of_its_oxygens_on_Hf": 0.45}, "Nb": {"effective_coordination_number": 4.12, "oxygen_bond_angstrom": 1.885, "share_of_its_oxygens_on_Si": 0.18, "share_of_its_oxygens_on_Hf": 0.35}}, "Si_O_Si_bridges": 43, "oxygens_on_one_Si": 10, "O_O_bonds": 0}, "structure_from_the_learned_potentials": {"cell_angstrom": [10.5, 10.5, 29.0], "elements": "O O O O O O O O O Si O O Si Si O Si Si Si O O O O O O O Si O O O O O Si O O O O O O O O O O Si Si Si O Si O O O Si O O O Si Si O O Si Si Si O Si O Si Si O O Si O Si Si O Hf O O O O O O O Hf Hf O O O Hf Hf O Hf O O O Hf Hf O Hf O O O Hf O O O O O O Hf O O O O Hf O O Hf O Hf Hf O O O O Hf O Hf O O O O O Hf O Hf Hf O Hf Hf O Hf O Hf O O Lu O O O Lu O O O O O Nb Nb O O O Lu O O Nb Lu Nb O O O", "tags": "100100010010101110101101110110001101111000110010000000101110111110110000222121121221112121122211111112121211212221111122122112111222221221222122111111111111111111111111", "positions_angstrom": [[1.976, 2.644, 10.089], [7.977, 2.748, 6.732], [0.426, 9.484, 7.314], [5.909, 7.497, 12.624], [2.584, 2.646, 5.604], [4.185, 0.449, 6.066], [9.515, 9.741, 5.128], [1.753, 5.92, 9.817], [2.039, 4.202, 7.631], [7.746, 1.691, 7.928], [10.066, 3.84, 14.515], [6.371, 1.012, 7.471], [2.254, 1.169, 9.396], [0.568, 9.525, 5.688], [4.302, 8.962, 16.371], [5.357, 5.163, 9.516], [2.163, 6.05, 11.404], [9.56, 9.828, 8.102], [6.4, 10.393, 10.098], [1.297, 8.131, 5.19], [8.623, 5.859, 10.065], [3.733, 0.492, 9.683], [8.597, 4.931, 5.49], [10.428, 9.366, 12.058], [7.548, 2.17, 9.455], [6.081, 3.488, 11.894], [0.085, 3.268, 6.102], [1.291, 7.133, 12.237], [5.867, 6.523, 10.216], [8.351, 9.051, 7.347], [9.152, 0.88, 7.932], [5.559, 10.349, 6.724], [5.273, 3.853, 13.252], [1.758, 9.25, 13.944], [2.138, 6.81, 7.366], [0.985, 0.332, 10.051], [9.49, 9.343, 9.629], [6.397, 1.883, 11.781], [1.988, 4.537, 11.976], [9.245, 4.48, 8.074], [2.243, 1.184, 7.757], [7.773, 6.522, 7.442], [0.707, 8.383, 13.091], [5.02, 7.36, 11.328], [9.147, 3.828, 6.566], [1.614, 5.299, 5.308], [4.375, 0.073, 16.185], [8.038, 7.598, 5.105], [1.598, 0.23, 5.355], [6.657, 4.666, 8.701], [1.607, 3.85, 6.112], [4.051, 5.562, 8.624], [10.165, 6.702, 6.47], [6.602, 9.758, 5.584], [7.28, 1.12, 10.664], [1.216, 6.734, 6.031], [0.947, 2.06, 12.484], [9.081, 6.102, 12.535], [4.939, 9.863, 9.528], [2.69, 1.112, 6.187], [8.904, 5.014, 11.42], [3.69, 6.472, 11.627], [10.14, 10.267, 10.786], [4.503, 8.69, 10.536], [1.181, 3.232, 11.428], [8.066, 5.465, 8.622], [5.151, 4.003, 10.658], [8.855, 0.801, 11.239], [8.619, 6.443, 6.069], [5.19, 9.317, 7.956], [2.451, 5.576, 8.379], [8.099, 9.102, 5.735], [5.536, 3.944, 22.078], [4.067, 7.445, 23.465], [2.771, 2.198, 23.84], [2.409, 3.787, 14.906], [5.213, 9.194, 23.891], [6.951, 5.73, 20.277], [4.452, 4.158, 18.257], [8.066, 3.946, 21.888], [7.024, 4.134, 18.236], [6.653, 5.694, 22.369], [1.402, 2.198, 22.365], [1.691, 2.206, 20.196], [9.817, 3.927, 18.056], [9.446, 5.72, 19.901], [1.404, 9.196, 22.363], [0.456, 5.641, 18.532], [10.464, 2.194, 23.892], [3.122, 0.494, 19.744], [4.374, 7.216, 18.163], [2.772, 9.199, 23.838], [2.77, 5.701, 23.839], [4.066, 0.444, 23.468], [8.331, 3.924, 19.722], [4.204, 2.165, 19.836], [3.119, 3.947, 19.75], [0.821, 9.038, 16.483], [8.538, 9.266, 16.183], [1.765, 3.983, 18.185], [5.735, 9.164, 18.447], [2.817, 7.446, 21.881], [1.704, 9.169, 20.226], [5.211, 5.694, 23.89], [1.762, 0.421, 18.29], [8.021, 5.697, 23.844], [6.976, 2.217, 20.16], [1.166, 0.141, 15.332], [0.286, 3.947, 22.079], [6.89, 9.154, 20.21], [0.288, 7.447, 22.078], [10.465, 9.196, 23.891], [9.317, 7.446, 23.471], [9.464, 2.221, 19.959], [4.446, 0.492, 17.806], [5.682, 5.676, 18.694], [4.235, 5.773, 15.582], [0.469, 9.283, 18.577], [4.065, 3.944, 23.469], [8.067, 0.446, 21.886], [9.433, 9.143, 19.952], [8.023, 2.198, 23.845], [8.068, 7.445, 21.886], [0.436, 2.16, 18.538], [1.689, 5.686, 20.201], [6.654, 2.196, 22.37], [4.234, 9.232, 19.797], [6.905, 7.454, 18.265], [8.112, 6.689, 15.466], [2.816, 0.447, 21.882], [5.538, 0.446, 22.078], [9.319, 0.445, 23.469], [0.288, 0.446, 22.074], [1.402, 5.698, 22.365], [3.111, 7.409, 19.835], [5.213, 2.195, 23.895], [6.654, 9.196, 22.368], [8.286, 0.47, 19.738], [5.54, 7.445, 22.077], [9.316, 3.946, 23.472], [8.022, 9.199, 23.843], [8.292, 7.457, 19.77], [2.814, 3.946, 21.884], [10.464, 5.696, 23.893], [9.436, 2.269, 13.17], [10.084, 3.838, 11.268], [3.115, 0.71, 15.436], [6.948, 0.312, 18.247], [3.025, 7.338, 16.47], [5.896, 0.275, 15.61], [4.247, 5.716, 20.197], [5.119, 2.98, 16.061], [7.612, 4.076, 11.876], [9.72, 7.442, 18.028], [0.774, 3.922, 15.813], [9.476, 7.695, 16.056], [0.674, 5.832, 16.375], [0.721, 2.107, 16.418], [9.77, 0.443, 18.248], [7.794, 7.422, 13.439], [9.875, 0.595, 14.529], [1.796, 7.4, 18.285], [4.315, 4.06, 14.918], [5.71, 2.336, 18.248], [7.721, 0.203, 14.922], [7.617, 9.605, 13.522], [7.664, 1.904, 14.298], [10.078, 7.9, 14.191]]}, "structure_after_r2SCAN": {"cell_angstrom": [10.5, 10.5, 29.0], "elements": "O O O O O O O O O Si O O Si Si O Si Si Si O O O O O O O Si O O O O O Si O O O O O O O O O O Si Si Si O Si O O O Si O O O Si Si O O Si Si Si O Si O Si Si O O Si O Si Si O Hf O O O O O O O Hf Hf O O O Hf Hf O Hf O O O Hf Hf O Hf O O O Hf O O O O O O Hf O O O O Hf O O Hf O Hf Hf O O O O Hf O Hf O O O O O Hf O Hf Hf O Hf Hf O Hf O Hf O O Lu O O O Lu O O O O O Nb Nb O O O Lu O O Nb Lu Nb O O O", "tags": "100100010010101110101101110110001101111000110010000000101110111110110000222121121221112121122211111112121211212221111122122112111222221221222122111111111111111111111111", "positions_angstrom": [[2.061, 2.662, 10.082], [7.977, 2.748, 6.732], [0.426, 9.484, 7.314], [6.045, 7.468, 12.606], [2.584, 2.646, 5.604], [4.185, 0.449, 6.066], [9.515, 9.741, 5.128], [1.786, 5.938, 9.823], [2.039, 4.202, 7.631], [7.746, 1.691, 7.928], [10.274, 3.947, 14.55], [6.371, 1.012, 7.471], [2.293, 1.179, 9.393], [0.568, 9.525, 5.688], [4.113, 8.963, 15.863], [5.365, 5.187, 9.513], [2.249, 6.086, 11.395], [9.56, 9.828, 8.102], [6.46, 10.4, 10.06], [1.297, 8.131, 5.19], [8.651, 5.866, 10.057], [3.766, 0.492, 9.674], [8.597, 4.931, 5.49], [10.449, 9.384, 12.014], [7.561, 2.196, 9.443], [6.153, 3.487, 11.866], [0.085, 3.268, 6.102], [1.416, 7.217, 12.197], [5.904, 6.561, 10.162], [8.351, 9.051, 7.347], [9.152, 0.88, 7.932], [5.559, 10.349, 6.724], [5.425, 3.835, 13.264], [1.907, 9.472, 13.724], [2.138, 6.81, 7.366], [1.002, 0.375, 10.036], [9.513, 9.348, 9.624], [6.404, 1.88, 11.741], [2.057, 4.58, 11.972], [9.245, 4.48, 8.074], [2.243, 1.184, 7.757], [7.773, 6.522, 7.442], [0.854, 8.495, 13.016], [5.113, 7.375, 11.328], [9.147, 3.828, 6.566], [1.614, 5.299, 5.308], [4.602, -0.011, 16.045], [8.038, 7.598, 5.105], [1.598, 0.23, 5.355], [6.657, 4.666, 8.701], [1.607, 3.85, 6.112], [4.051, 5.562, 8.624], [10.165, 6.702, 6.47], [6.602, 9.758, 5.584], [7.322, 1.134, 10.648], [1.216, 6.734, 6.031], [1.068, 2.11, 12.496], [9.203, 6.048, 12.539], [4.981, 9.873, 9.532], [2.69, 1.112, 6.187], [8.979, 5.003, 11.386], [3.785, 6.481, 11.62], [10.157, 10.301, 10.76], [4.583, 8.725, 10.583], [1.279, 3.264, 11.415], [8.066, 5.465, 8.622], [5.189, 4.047, 10.679], [8.891, 0.834, 11.21], [8.619, 6.443, 6.069], [5.19, 9.317, 7.956], [2.451, 5.576, 8.379], [8.099, 9.102, 5.735], [6.112, 4.072, 22.012], [4.642, 7.572, 23.399], [3.346, 2.325, 23.774], [2.729, 3.928, 15.035], [5.789, 9.322, 23.824], [7.486, 5.834, 20.186], [4.948, 4.3, 18.172], [8.641, 4.073, 21.822], [7.523, 4.231, 18.142], [7.228, 5.822, 22.302], [1.978, 2.325, 22.299], [2.247, 2.298, 20.142], [10.396, 4.099, 17.71], [9.989, 5.787, 19.79], [1.979, 9.324, 22.297], [1.018, 5.786, 18.458], [11.04, 2.322, 23.826], [3.632, 0.56, 19.669], [4.917, 7.433, 18.022], [3.347, 9.326, 23.772], [3.345, 5.828, 23.773], [4.642, 0.572, 23.402], [8.792, 4.059, 19.663], [4.729, 2.23, 19.671], [3.665, 4.052, 19.693], [1.014, 9.268, 16.385], [8.758, 9.393, 16.237], [2.268, 4.078, 18.214], [6.299, 9.304, 18.466], [3.392, 7.574, 21.814], [2.259, 9.292, 20.145], [5.787, 5.821, 23.824], [2.246, 0.541, 18.232], [8.596, 5.825, 23.778], [7.523, 2.362, 20.123], [1.483, 0.283, 15.183], [0.862, 4.074, 22.012], [7.47, 9.31, 20.152], [0.863, 7.574, 22.011], [11.04, 9.324, 23.824], [9.893, 7.573, 23.404], [10.011, 2.447, 19.818], [4.854, 0.291, 17.697], [6.194, 5.816, 18.581], [4.858, 5.687, 15.605], [0.963, 9.406, 18.489], [4.641, 4.071, 23.402], [8.642, 0.573, 21.82], [9.978, 9.252, 19.891], [8.598, 2.325, 23.779], [8.643, 7.572, 21.82], [0.998, 2.262, 18.449], [2.251, 5.834, 20.133], [7.229, 2.324, 22.304], [4.817, 9.33, 19.842], [7.444, 7.59, 18.238], [8.413, 6.792, 15.515], [3.392, 0.574, 21.816], [6.114, 0.574, 22.012], [9.894, 0.572, 23.403], [0.863, 0.573, 22.008], [1.977, 5.825, 22.298], [3.653, 7.562, 19.75], [5.788, 2.322, 23.829], [7.23, 9.323, 22.302], [8.817, 0.632, 19.678], [6.116, 7.572, 22.011], [9.892, 4.073, 23.406], [8.598, 9.326, 23.777], [8.849, 7.562, 19.71], [3.389, 4.074, 21.818], [11.039, 5.824, 23.827], [9.584, 2.401, 13.231], [10.172, 3.842, 11.234], [3.445, 0.909, 15.384], [7.42, 0.499, 18.224], [3.445, 7.158, 16.366], [6.182, 0.02, 15.575], [4.804, 5.876, 20.084], [5.51, 2.836, 16.054], [7.695, 4.054, 11.83], [10.202, 7.545, 17.971], [0.983, 4.043, 15.857], [9.757, 7.88, 16.048], [1.287, 5.976, 16.323], [1.12, 2.179, 16.339], [10.259, 0.578, 18.229], [7.942, 7.387, 13.463], [10.062, 0.71, 14.548], [2.29, 7.545, 18.218], [4.632, 3.976, 14.994], [6.193, 2.419, 18.105], [7.985, 0.183, 14.826], [7.899, 9.55, 13.446], [7.768, 1.872, 14.197], [10.319, 7.971, 14.179]]}, "run_times": ["melt and quench of 2 cells with the learned potential PET-MAD, 64 runs (168 atoms): 2,389 to 7,216 s each on 4 vCPUs (AMD EPYC, Intel Xeon).", "r²SCAN relaxation, 128 runs (168 atoms): 129 to 948 s each on 16 vCPUs (AMD EPYC, Intel Xeon).", "HSE06 single point, 4 runs (168 atoms): 418 to 875 s each on 16 vCPUs (AMD EPYC, Intel Xeon)."]}